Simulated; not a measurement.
{"formula": "SrCrMnP2", "space_group": "I-4m2", "property": "magnetic moments under pressure", "method": {"name": "r²SCAN, from cells of slightly less and more volume with the shape and atoms relaxed, at 0 K", "program": "dft", "known_error": "In our tests of r²SCAN on three strongly magnetic metals, the net moment's fall with pressure was within 12% of the measured one in two of them, but three times too small in YFe₂, and in 29 crystals whose d ln m/d ln V was 1 or more, another meta-GGA found no magnetic order in half, and typically differed by a factor of two in the rest."}, "notes": ["r²SCAN can give V, Cr or Mn moments that are too large, or that the real metal lacks, and may then make it far too soft. In one test, on ten metals in which a third or more of the atoms were of those elements and had at least 1 μB, three bulk moduli were 24 to 43% below the measured ones, and the rest within 18%.", "The remaining notes are on the crystal's structure and ground state.", "r²SCAN can give a metal moments that are too large, or that the real one lacks, and can choose the wrong order."], "values": {"log_moment_slope_with_log_volume": 0.5, "hydrostatic_bulk_modulus_GPa": 57.4}, "structure": {"cell": {"a": 4.006, "c": 12.001}, "sites": [["Sr", "2a", 0, 0, 0], ["Cr", "2c", 0, 0.5, 0.25], ["Mn", "2d", 0, 0.5, 0.75], ["P", "4e", 0, 0, 0.3605]], "relaxed_in": "r²SCAN", "starting_structure": "a calculated one from the Alexandria database"}, "ground_state": {"method": "r²SCAN", "program": "dft", "energy_above_hull_meV_per_atom": 0, "magnetic_order": "antiferromagnetic"}, "notes_on_the_results": {"notes": ["With 2% less and more volume (steps of 0.02 in ln V), and the shape and atoms relaxed, in the same magnetic order, the pressure changes by +1.19 and −1.11 GPa, which is a bulk modulus of 57.4 GPa. Each 1% of volume changes a by 0.24% and c by 0.52%.", "The integral of the spin density's size, which is 1.54 μB per atom, changes by −1.01% when squeezed and by +0.98% when stretched, so d ln m/d ln V is 0.50."]}, "run_times": {"this_property": ["r²SCAN relaxation in a fixed cell, 7 runs (10 atoms, 432 k-points, spin-polarised): from 19 s (3 steps) to 42 s (2 steps) on 16 vCPUs, summing to 3.5 min."]}}